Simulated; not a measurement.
{"formula": "Na2Pr4O2Cl9", "space_group": "P2_1/m", "property": "surface energy and band edges", "of": {"face": "(1 0 -1)", "termination": "2 Cl, with Cl at 0.97 Å beneath it as cut"}, "method": {"name": "r²SCAN on a slab", "program": "our DFT code", "known_error": "Magnets with a gap are untested, and on ten faces of other crystals ionisation energies were on average 0.8 eV too low in r²SCAN and 0.4 eV off in HSE06, and up to 1.7 and 1.1 too low."}, "notes": ["The slab was started in the crystal's magnetic order, and no other was tried at the face.", "The cut isn't flat, but goes round some atoms.", "The cut breaks 6.6 Na–Cl (2.87 to 2.92 Å) and 4.9 Pr–Cl (2.95 to 3.06 Å) bonds per nm², for the two new faces together.", "The slab's atoms weren't shaken in DFT, so any distortion that orders the orbitals at the face may have been missed. In our tests with a U on six faces whose ions have a choice of orbitals, shaking lowered two surface energies, by 12 and 23%.", "The band edges leave out the 4f levels of Pr, which may really lie in the gap and set the ionisation energy or the affinity.", "The slab is bare and stoichiometric. A learned potential (PET-OMat) chose its cut and starting positions, from which r²SCAN relaxed it, with its middle held. A reconstruction may have been missed.", "The remaining notes are on the crystal's structure and ground state.", "Pr is calculated as trivalent, with its 4f electrons held in the core, so their moment and levels are left out. Its PAW file is pslibrary's, regenerated with an added f projector that was set by agreement with VASP.", "Pr's filled 4f level can really lie above the anions' bands, and narrow the gap greatly.", "r²SCAN can choose the wrong magnetic order, or give one to a crystal that really has none."], "caution": "The crystal's structure or ground state is in some doubt; see the notes after the results.", "structure": {"cell": {"a": 8.238, "b": 11.588, "c": 9.291, "beta": 106.98}, "sites": [["Na", "4f", 0.2265, 0.0169, 0.4319], ["Pr", "2e", 0.3668, 0.25, 0.7801], ["Pr", "2e", 0.3883, 0.25, 0.1646], ["Pr", "4f", 0.278, 0.5473, 0.9543], ["O", "4f", 0.4467, 0.1191, 0.9856], ["Cl", "2e", 0.3188, 0.25, 0.4581], ["Cl", "2e", 0.7376, 0.25, 0.8574], ["Cl", "2e", 0.7615, 0.25, 0.2472], ["Cl", "4f", 0.0966, 0.0799, 0.684], ["Cl", "4f", 0.1027, 0.0961, 0.121], ["Cl", "4f", 0.5008, 0.5035, 0.7009]], "relaxed_in": "r²SCAN", "starting_structure": "a measured one from the Crystallography Open Database", "slab": {"atoms": 102, "thickness_A": 21.0, "surface_cell": {"a": 10.46, "b": 11.59, "gamma": 90.0}}}, "values": {"surface_energy_J_per_m2": 0.23, "ionisation_energy_eV": 3.34, "electron_affinity_eV": 2.43, "gap_at_face_eV": 0.91, "tensile_surface_stress_averaged_over_directions_N_per_m": 0.2, "outer_atoms_move_out_from_slab_middle_A": {"Cl": -0.14}}, "ground_state": {"method": "r²SCAN", "program": "our DFT code", "energy_above_hull_meV_per_atom": 34, "magnetic_order_without_4f_moments": "ferromagnetic", "kind_of_order_is_decided_in_this_method": false}, "notes_on_the_results": {"notes": ["A calculation of the band edges in HSE06 failed.", "Another cut of this face gives 0.36 J/m².", "The remaining notes are on the crystal's structure and ground state.", "The magnetic order is undecided, since a rougher run with opposed spins, which are slight within the atomic spheres, ended near or below parallel spins and wasn't followed up.", "Where a spin is spread over several atoms, as here, the gap in r²SCAN was typically about half of HSE06's in our tests."]}, "run_times": {"this_property": ["The learned potential PET-OMat, first guess at the structure, which DFT may not use (34 atoms): 8 s on 4 vCPUs (Intel Xeon).", "The learned potential PET-OMat, screening and relaxations of candidate slabs, 4 runs: from 59 s (at most 96 atoms, 1 face) to 4.5 min (at most 96 atoms, 8 faces) on 16 vCPUs, summing to 11 min.", "Our DFT code, r²SCAN relaxation in a fixed cell, 8 runs (6 k-points, spin-polarised, cell with vacuum): from 89 s (68 atoms, 6 steps) to 4.8 min (102 atoms, 7 steps) on 16 vCPUs (AMD EPYC), summing to 24 min.", "Our DFT code, r²SCAN single point, 15 runs (spin-polarised): from 26 s (34 atoms, 45 k-points) to 2.6 min (102 atoms, 12 k-points, cell with vacuum) on 16 vCPUs (AMD EPYC), summing to 19 min.", "Our DFT code, r²SCAN single point with band energies, 6 runs (spin-polarised): from 14 s (34 atoms, 8 k-points, bands at 1 k-point) to 5.1 min (102 atoms, 12 k-points, bands at 14 k-points, cell with vacuum) on 16 vCPUs (AMD EPYC), summing to 18 min.", "Our DFT code, HSE06 single point with band energies (34 atoms, 8 k-points, bands at 2 k-points, spin-polarised): 7.5 min on 32 vCPUs (AMD EPYC).", "Our DFT code, HSE06 single point, unfinished, 4 runs (68 atoms, 4 k-points, spin-polarised, cell with vacuum): 5.0 h each on 32 vCPUs, summing to 20 h.", "Together these used 663 vCPU-hours.", "These runs were for 4 cuts of its faces together."]}}